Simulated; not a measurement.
{"formula": "Zr3Ni2", "space_group": "Immm", "property": "Bader charges", "method": {"name": "r²SCAN, with Bader's analysis of the density", "program": "our DFT code", "known_error": "In our tests on over 100 crystals, our DFT code's and VASP's mean charges of an element differed by 0.01 e in the median, and by about 0.3 e at most, in perchlorates, where our DFT code's match a calculation with all the electrons."}, "notes": ["Sites are numbered by element in the order of the structure's list, and are given only where an element's atoms differ by 0.05 e or more.", "A Bader charge is not an oxidation state: in a salt it's usually smaller, and in an alloy it also counts how the atoms share the space.", "Our own script averages the atoms' charges, and gives any maximum of the density on a bond between two like atoms of a non-metal or metalloid to those atoms.", "Electrons between the atoms, as in an electride, count as an atom's unless the density has a maximum there."], "caution": "The crystal's structure or ground state is in some doubt; see the notes after the results.", "structure": {"cell": {"a": 3.393, "b": 6.121, "c": 8.747}, "sites": [["Zr", "2a", 0, 0, 0], ["Zr", "4j", 0.5, 0, 0.3021], ["Ni", "4h", 0, 0.1963, 0.5]], "relaxed_in": "r²SCAN", "starting_structure": "a calculated one from the Alexandria database"}, "values": {"mean_charges_e": {"Zr": 1.08, "Ni": -1.62}, "charges_of_unlike_sites_e": {"Zr1": 0.8, "Zr2": 1.22}, "mean_basin_volumes_Å3": {"Zr": 17.2, "Ni": 19.6}}, "ground_state": {"method": "r²SCAN", "program": "our DFT code", "energy_above_hull_meV_per_atom": 88, "magnetic_order": "none"}, "notes_on_the_results": {"notes": ["The remaining notes are on the crystal's structure and ground state.", "Another structure of this formula, one from OQMD in space group P4/mbm, lies 30 meV per atom below the crystal."]}, "run_times": {"this_property": ["Our DFT code, r²SCAN single point with Bader charges (5 atoms, 1,152 k-points): 38 s on 4 vCPUs (Intel Xeon)."]}}